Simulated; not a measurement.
{"formula": "BaGaSn3", "space_group": "I4mm", "property": "relaxed structure and formation energy", "method": {"name": "r²SCAN", "program": "dft", "known_error": "On alloys and other crystals with few anions or none in our tests, it missed measured formation enthalpies by 0.05 eV per atom and volumes by 1.5% on average. Its competing phases and elements may have used any of our builds. Put on one zero, their energies agreed within 0.13 meV per atom in nine of ten, but about one magnetic run in fifty ended in another state."}, "notes": ["The values with spin–orbit coupling rest on a further run, with no atom moved. All the others leave it out.", "The hull is built from a list of measured and predicted phases of these elements, in the same method. Most of those were relaxed by a learned potential and then loosely by DFT, which in a few left the potential's cell as it was.", "The states at the Fermi level are averaged over about 0.1 eV.", "A label such as Sn1 counts that element's sites, in the structure's order.", "The formation energy is relative to bcc Ba, α-Ga and grey Sn.", "Our list of phases has no other structure of this formula, so none was compared.", "r²SCAN puts grey tin, the reference for Sn, about 0.1 eV per atom too far below white tin, the metal (against the real difference in Mehl et al., arXiv:2010.07168). So a metal's formation energy can be about 0.1 eV too high for each Sn atom, as our fit to measured intermetallics also finds, with a wide scatter. That changes its energy above the hull only where elemental Sn is a competing phase."], "values": {"formation_energy_eV_per_atom": -0.379, "energy_above_hull_meV_per_atom": 61, "cohesive_energy_eV_per_atom": 3.31, "band_gap_eV": 0.0, "states_at_fermi_level_per_eV_per_atom": 0.37, "unenhanced_sommerfeld_coefficient_mJ_per_K2_per_mol_of_atoms": 0.87, "density_g_per_cm3": 6.31, "volume_Å3_per_atom": 29.62, "magnetic_order": "none", "formation_energy_with_spin_orbit_eV_per_atom": -0.38, "band_gap_with_spin_orbit_eV": 0.0, "states_at_fermi_level_with_spin_orbit_per_eV_per_atom": 0.37, "dimensions_of_bonding": 3, "is_polar": true, "nearest_neighbours_Å": {"Ga–Sn": 2.75, "Ba–Ga": 3.65}, "neighbours": {"Ba": "5 Ga (1 at 3.65 and 4 at 4.08 Å) and 13 Sn at 3.71 to 3.98 Å", "Ga": "5 Sn (1 at 2.75 and 4 at 2.86 Å) and 5 Ba (1 at 3.65 and 4 at 4.08 Å)", "Sn1": "1 Ga at 2.75 Å, 4 Sn at 3.02 Å and 5 Ba (4 at 3.97 and 1 at 3.98 Å)", "Sn2": "2 Ga at 2.86 Å, 2 Sn at 3.02 Å and 4 Ba (2 at 3.71 and 2 at 3.74 Å)"}, "lowest_mixture_of_other_formulas": [{"formula": "BaSn2", "space_group": "P-3m1", "share_of_atoms": 0.45, "formation_energy_eV_per_atom": -0.696, "structure_is_from": "the Materials Project"}, {"formula": "Sn", "share_of_atoms": 0.3}, {"formula": "BaGa4", "space_group": "I4/mmm", "share_of_atoms": 0.25, "formation_energy_eV_per_atom": -0.509, "structure_is_from": "the Materials Project"}], "energy_above_that_mixture_meV_per_atom": 61}, "structure": {"cell": {"a": 5.343, "c": 10.378}, "sites": [["Ba", "2a", 0, 0, 0], ["Ga", "2a", 0, 0, 0.3514], ["Sn", "2a", 0, 0, 0.6162], ["Sn", "4b", 0, 0.5, 0.2518]], "relaxed_in": "r²SCAN", "before_relaxation": {"source": "a calculated one from the Alexandria database", "space_group": "Cm", "cell": {"a": 7.54, "b": 7.029, "c": 6.521, "beta": 116.77}, "sites": [["Ba", "2a", 0, 0, 0], ["Ga", "2a", 0.3261, 0, 0.7388], ["Sn", "2a", 0.6218, 0, 0.2078], ["Sn", "4b", 0.4921, 0.2352, 0.5047]]}}, "notes_on_the_results": {"notes": ["DFT reaches this structure both by itself and after a learned potential has taken the relaxation's first steps. No distortion of lower symmetry was looked for, except any that an order of spins or orbitals brings, so the crystal may be unstable against one.", "The crystal's relaxation began in space group Cm with 5 atoms in the primitive cell, and ended within 0.03 Å of the higher symmetry of space group I4mm.", "No moments survive from a start with parallel spins."]}, "run_times": {"relaxation_and_ground_state": ["The learned potential PET-MAD, first guess at the structure, which DFT may not use (5 atoms): 13 s on 4 vCPUs (AMD EPYC).", "r²SCAN single point, 4 runs (5 atoms): from 8 s (245 k-points, light settings) to 19 s (75 k-points, spin-polarised) on 4 vCPUs, summing to 52 s.", "r²SCAN relaxation, 5 runs (5 atoms): from 10 s (245 k-points, 5 steps) to 21 s (600 k-points, 7 steps) on 16 vCPUs (AMD EPYC), summing to 71 s.", "r²SCAN relaxation, 2 runs (5 atoms, 100 k-points): 10 s (5 steps) and 21 s (6 steps) on 4 vCPUs.", "r²SCAN single point with band energies (5 atoms, 288 k-points, bands at 398 k-points): 11 s on 16 vCPUs (AMD EPYC).", "r²SCAN single point with density of states (5 atoms, 128 k-points, 1,024-point k-mesh for the density of states): 10 s on 16 vCPUs (AMD EPYC).", "r²SCAN+SOC single point with density of states (5 atoms, 128 k-points, 1,024-point k-mesh for the density of states): 29 s on 16 vCPUs (AMD EPYC).", "Together these used 39 vCPU-minutes."]}}